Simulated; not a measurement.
{"series": "Ions by the loss of X from Mg(OMe)X, in the gas", "what_changes": "the ligand X", "about": "These values are gathered from the members' own records, and the series may have further members that aren't given here. A pair of members is compared in the methods that have both. The methods disagree on it if two put it in opposite orders, each by more than any stated margin, and it's otherwise too close to tell if one is within that margin. Signs are counted likewise. A percentage is null where the mean size is within the margin. Agreement between methods doesn't show that they're right.", "quantities": [{"quantity": "the threshold at 0 K of dissociative attachment, with the electron on what is lost, in eV", "methods_and_checks": ["A threshold is the least energy that an electron has to bring for the parts at rest, with no barrier or resonance calculated, and a negative one means that the step gives out energy. Single points in PySCF, in a triple-zeta basis with diffuse functions (quadruple zeta for CCSD(T)), on ωB97X-D3(BJ) structures, with a shared spin–orbit shift and, unless the value is vertical, zero-point energy. A member may never have been made. Each ion has the lowest form that any start reached. Other isomers weren't searched for, and may lie lower. Thresholds of attachment aren't checked against measurements."], "members": [{"member": "e⁻ + MgH(OMe) → Mg(OMe) + H⁻ (X = H)", "ωB97M-V": 2.33, "PBE0-D3(BJ)": 2.2, "r²SCAN-D4": 2.15, "B2GP-PLYP-D3(BJ)": 2.35, "CCSD(T)": 2.25}, {"member": "e⁻ + MgCl(OMe) → Mg(OMe) + Cl⁻ (X = Cl)", "ωB97M-V": 1.29, "PBE0-D3(BJ)": 1.13, "r²SCAN-D4": 1.15, "B2GP-PLYP-D3(BJ)": 1.21, "CCSD(T)": 1.27}, {"member": "e⁻ + Mg(OH)(OMe) → Mg(OMe) + OH⁻ (X = OH, hydroxo)", "ωB97M-V": 2.98, "PBE0-D3(BJ)": 2.8, "r²SCAN-D4": 2.82, "B2GP-PLYP-D3(BJ)": 2.86, "CCSD(T)": 2.94}, {"member": "e⁻ + Mg(OMe)2 → Mg(OMe) + OCH3⁻ (X = OMe, methoxo)", "ωB97M-V": 2.6, "PBE0-D3(BJ)": 2.37, "r²SCAN-D4": 2.36, "B2GP-PLYP-D3(BJ)": 2.54, "CCSD(T)": 2.63}], "agreement": {"margin": 0.05, "all methods": {"on_each_member's_sign": {"agree": 4, "disagree": 0}, "on_each_pair's_order": {"agree": 6, "disagree": 0}}, "PBE0-D3(BJ) against ωB97M-V": {"on_each_member's_sign": {"agree": 4, "disagree": 0}, "on_each_pair's_order": {"agree": 6, "disagree": 0}, "mean_difference": -0.175, "mean_absolute_difference_as_percent_of_the_mean_size": 7.6, "mean_absolute_difference_in_changes_between_members_as_percent_of_their_mean_size": 6.0}, "r²SCAN-D4 against ωB97M-V": {"on_each_member's_sign": {"agree": 4, "disagree": 0}, "on_each_pair's_order": {"agree": 6, "disagree": 0}, "mean_difference": -0.18, "mean_absolute_difference_as_percent_of_the_mean_size": 7.8, "mean_absolute_difference_in_changes_between_members_as_percent_of_their_mean_size": 6.0}, "B2GP-PLYP-D3(BJ) against ωB97M-V": {"on_each_member's_sign": {"agree": 4, "disagree": 0}, "on_each_pair's_order": {"agree": 6, "disagree": 0}, "mean_difference": -0.06, "mean_absolute_difference_as_percent_of_the_mean_size": 3.0, "mean_absolute_difference_in_changes_between_members_as_percent_of_their_mean_size": 8.2}, "CCSD(T) against ωB97M-V": {"on_each_member's_sign": {"agree": 4, "disagree": 0}, "on_each_pair's_order": {"agree": 6, "disagree": 0}, "mean_difference": -0.0275, "mean_absolute_difference_as_percent_of_the_mean_size": 1.8, "mean_absolute_difference_in_changes_between_members_as_percent_of_their_mean_size": 6.6}}}, {"quantity": "the threshold at 0 K of dissociative ionisation, in eV", "methods_and_checks": ["A threshold is the least energy that an electron has to bring for the parts at rest, with no barrier or resonance calculated, and a negative one means that the step gives out energy. Single points in PySCF, in a triple-zeta basis with diffuse functions (quadruple zeta for CCSD(T)), on ωB97X-D3(BJ) structures, with a shared spin–orbit shift and, unless the value is vertical, zero-point energy. A member may never have been made. Each ion has the lowest form that any start reached. Other isomers weren't searched for, and may lie lower. The check that follows covers only the members that are marked as within it. On 16 measured thresholds of dissociative ionisation (of halomethanes, three hydrides and three carbonyls), ωB97M-V is off by a mean of 0.25 eV (2.1%), which passes the limit of 3% that was set beforehand, as do its trends."], "members": [{"member": "e⁻ + MgH(OMe) → Mg(OMe)⁺ + H + 2 e⁻ (X = H)", "ωB97M-V": 10.36, "PBE0-D3(BJ)": 10.28, "r²SCAN-D4": 10.27, "B2GP-PLYP-D3(BJ)": 10.25, "CCSD(T)": 10.29}, {"member": "e⁻ + MgCl(OMe) → Mg(OMe)⁺ + Cl + 2 e⁻ (X = Cl)", "ωB97M-V": 12.14, "PBE0-D3(BJ)": 12.15, "r²SCAN-D4": 12.17, "B2GP-PLYP-D3(BJ)": 12.11, "CCSD(T)": 12.12}, {"member": "e⁻ + Mg(OH)(OMe) → Mg(OMe)⁺ + OH + 2 e⁻ (X = OH, hydroxo)", "ωB97M-V": 11.96, "PBE0-D3(BJ)": 11.88, "r²SCAN-D4": 11.88, "B2GP-PLYP-D3(BJ)": 11.99, "CCSD(T)": 12.04}, {"member": "e⁻ + Mg(OMe)2 → Mg(OMe)⁺ + OCH3 + 2 e⁻ (X = OMe, methoxo)", "ωB97M-V": 11.33, "PBE0-D3(BJ)": 11.24, "r²SCAN-D4": 11.2, "B2GP-PLYP-D3(BJ)": 11.43, "CCSD(T)": 11.49}], "agreement": {"margin": 0.05, "all methods": {"on_each_member's_sign": {"agree": 4, "disagree": 0}, "on_each_pair's_order": {"agree": 6, "disagree": 0}}, "PBE0-D3(BJ) against ωB97M-V": {"on_each_member's_sign": {"agree": 4, "disagree": 0}, "on_each_pair's_order": {"agree": 6, "disagree": 0}, "mean_difference": -0.06, "mean_absolute_difference_as_percent_of_the_mean_size": 0.6, "mean_absolute_difference_in_changes_between_members_as_percent_of_their_mean_size": 5.0}, "r²SCAN-D4 against ωB97M-V": {"on_each_member's_sign": {"agree": 4, "disagree": 0}, "on_each_pair's_order": {"agree": 6, "disagree": 0}, "mean_difference": -0.0675, "mean_absolute_difference_as_percent_of_the_mean_size": 0.7, "mean_absolute_difference_in_changes_between_members_as_percent_of_their_mean_size": 8.2}, "B2GP-PLYP-D3(BJ) against ωB97M-V": {"on_each_member's_sign": {"agree": 4, "disagree": 0}, "on_each_pair's_order": {"agree": 6, "disagree": 0}, "mean_difference": -0.0025, "mean_absolute_difference_as_percent_of_the_mean_size": 0.6, "mean_absolute_difference_in_changes_between_members_as_percent_of_their_mean_size": 11.6}, "CCSD(T) against ωB97M-V": {"on_each_member's_sign": {"agree": 4, "disagree": 0}, "on_each_pair's_order": {"agree": 6, "disagree": 0}, "mean_difference": 0.0375, "mean_absolute_difference_as_percent_of_the_mean_size": 0.7, "mean_absolute_difference_in_changes_between_members_as_percent_of_their_mean_size": 13.2}}}, {"quantity": "the threshold at 0 K of dissociative attachment, with the electron on what remains, in eV", "methods_and_checks": ["A threshold is the least energy that an electron has to bring for the parts at rest, with no barrier or resonance calculated, and a negative one means that the step gives out energy. Single points in PySCF, in a triple-zeta basis with diffuse functions (quadruple zeta for CCSD(T)), on ωB97X-D3(BJ) structures, with a shared spin–orbit shift and, unless the value is vertical, zero-point energy. A member may never have been made. Each ion has the lowest form that any start reached. Other isomers weren't searched for, and may lie lower. Thresholds of attachment aren't checked against measurements."], "members": [{"member": "e⁻ + MgH(OMe) → Mg(OMe)⁻ + H (X = H)", "ωB97M-V": 1.83, "PBE0-D3(BJ)": 1.61, "r²SCAN-D4": 1.75, "B2GP-PLYP-D3(BJ)": 1.76, "CCSD(T)": 1.76}, {"member": "e⁻ + MgCl(OMe) → Mg(OMe)⁻ + Cl (X = Cl)", "ωB97M-V": 3.62, "PBE0-D3(BJ)": 3.48, "r²SCAN-D4": 3.64, "B2GP-PLYP-D3(BJ)": 3.62, "CCSD(T)": 3.58}, {"member": "e⁻ + Mg(OH)(OMe) → Mg(OMe)⁻ + OH (X = OH, hydroxo)", "ωB97M-V": 3.43, "PBE0-D3(BJ)": 3.21, "r²SCAN-D4": 3.36, "B2GP-PLYP-D3(BJ)": 3.51, "CCSD(T)": 3.51}, {"member": "e⁻ + Mg(OMe)2 → Mg(OMe)⁻ + OCH3 (X = OMe, methoxo)", "ωB97M-V": 2.8, "PBE0-D3(BJ)": 2.58, "r²SCAN-D4": 2.67, "B2GP-PLYP-D3(BJ)": 2.95, "CCSD(T)": 2.95}], "agreement": {"margin": 0.05, "all methods": {"on_each_member's_sign": {"agree": 4, "disagree": 0}, "on_each_pair's_order": {"agree": 6, "disagree": 0}}, "PBE0-D3(BJ) against ωB97M-V": {"on_each_member's_sign": {"agree": 4, "disagree": 0}, "on_each_pair's_order": {"agree": 6, "disagree": 0}, "mean_difference": -0.2, "mean_absolute_difference_as_percent_of_the_mean_size": 6.8, "mean_absolute_difference_in_changes_between_members_as_percent_of_their_mean_size": 4.0}, "r²SCAN-D4 against ωB97M-V": {"on_each_member's_sign": {"agree": 4, "disagree": 0}, "on_each_pair's_order": {"agree": 6, "disagree": 0}, "mean_difference": -0.065, "mean_absolute_difference_as_percent_of_the_mean_size": 2.6, "mean_absolute_difference_in_changes_between_members_as_percent_of_their_mean_size": 7.7}, "B2GP-PLYP-D3(BJ) against ωB97M-V": {"on_each_member's_sign": {"agree": 4, "disagree": 0}, "on_each_pair's_order": {"agree": 6, "disagree": 0}, "mean_difference": 0.04, "mean_absolute_difference_as_percent_of_the_mean_size": 2.6, "mean_absolute_difference_in_changes_between_members_as_percent_of_their_mean_size": 12.3}, "CCSD(T) against ωB97M-V": {"on_each_member's_sign": {"agree": 4, "disagree": 0}, "on_each_pair's_order": {"agree": 6, "disagree": 0}, "mean_difference": 0.03, "mean_absolute_difference_as_percent_of_the_mean_size": 2.9, "mean_absolute_difference_in_changes_between_members_as_percent_of_their_mean_size": 13.0}}}]}